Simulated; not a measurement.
{"formula": "LiMn3Cl8", "space_group": "C2/m", "property": "relaxed structure and formation energy", "method": {"name": "r²SCAN+U+rVV10 (U = 1.7 eV on Mn)", "program": "dft", "known_error": "On oxides and halides with a U in our tests, it missed measured formation enthalpies by 0.03 eV per atom and volumes by 2% on average. Its competing phases and elements may have used any of our builds. Put on one zero, their energies agreed within 0.13 meV per atom in nine of ten, but about one magnetic run in fifty ended in another state."}, "notes": ["A learned potential took the relaxation's first steps, and DFT finished it. No distortion of lower symmetry was looked for, except any that an order of spins or orbitals brings, so the crystal may be unstable against one.", "The hull is built from a list of measured and predicted phases of these elements, in the same method. Most of those were relaxed by a learned potential and then loosely by DFT, which in a few left the potential's cell as it was.", "The energies of the metals with a U, and of O₂, F₂ and Cl₂, each have a shift that is fitted to measured formation enthalpies.", "The states at the Fermi level are averaged over about 0.1 eV.", "A label such as Mn1 counts that element's sites, in the structure's order.", "The formation energy is relative to bcc Li, Mn's fitted energy and Cl₂'s fitted energy.", "Our list of phases has no other structure of this formula, so none was compared.", "r²SCAN+U+rVV10 can choose the wrong magnetic order, or give one to a crystal that really has none."], "caution": "Some of these results are doubtful; see the notes after them.", "values": {"formation_energy_eV_per_atom": -1.574, "energy_above_hull_meV_per_atom": 11, "band_gap_eV": 0.0, "states_at_fermi_level_per_eV_per_atom": 0.41, "unenhanced_sommerfeld_coefficient_mJ_per_K2_per_mol_of_atoms": 0.97, "density_g_per_cm3": 2.87, "volume_Å3_per_atom": 21.97, "magnetic_order": "ferromagnetic", "kind_of_order_is_decided_in_this_method": false, "net_moment_μB_per_formula_unit": 14.0, "dimensions_of_bonding": 2, "is_polar": false, "nearest_neighbours_Å": {"Mn–Cl": 2.36, "Li–Cl": 2.53}, "neighbours": {"Li": "6 Cl (2 at 2.53 and 4 at 2.54 Å) [LiCl₆ octahedron, angles 82 to 98°]", "Mn1": "6 Cl (4 at 2.36 and 2 at 2.63 Å) [MnCl₆ octahedron, uneven bonds]", "Mn2": "6 Cl (2 at 2.47, 2 at 2.52 and 2 at 2.58 Å) [MnCl₆ octahedron, angles 86 to 94°]", "Cl1": "2 Mn at 2.47 Å and 1 Li at 2.53 Å", "Cl2": "3 Mn (2 at 2.52 and 1 at 2.63 Å)", "Cl3": "2 Mn at 2.36 and 2.58 Å and 1 Li at 2.54 Å"}, "shortest_distances_of_other_pairs_Å": {"Li–Mn": 3.59, "Mn–Mn": 3.59}, "lowest_mixture_of_other_formulas": [{"formula": "MnCl2", "space_group": "R-3m", "share_of_atoms": 0.5, "formation_energy_eV_per_atom": -1.635, "structure_is_from": "the Materials Project"}, {"formula": "LiMnCl4", "space_group": "P-1", "share_of_atoms": 0.5, "formation_energy_eV_per_atom": -1.534, "structure_is_from": "Alexandria"}], "energy_above_that_mixture_meV_per_atom": 11}, "structure": {"cell": {"a": 12.719, "b": 7.19, "c": 7.03, "beta": 124.9}, "sites": [["Li", "2a", 0, 0, 0], ["Mn", "2b", 0, 0.5, 0], ["Mn", "4e", 0.25, 0.25, 0], ["Cl", "4i", 0.2418, 0, 0.2315], ["Cl", "4i", 0.2482, 0, 0.7472], ["Cl", "8j", 0.0031, 0.2673, 0.7664]], "relaxed_in": "r²SCAN+U+rVV10 (U = 1.7 eV on Mn)", "before_relaxation": {"source": "a calculated one from the Alexandria database", "space_group": "C2/m", "cell": {"a": 12.869, "b": 7.203, "c": 7.604, "beta": 121.84}, "sites": [["Li", "2a", 0, 0, 0], ["Mn", "2b", 0, 0.5, 0], ["Mn", "4e", 0.25, 0.25, 0], ["Cl", "4i", 0.238, 0, 0.2069], ["Cl", "4i", 0.2567, 0, 0.7742], ["Cl", "8j", 0.0141, 0.2661, 0.7933]]}}, "notes_on_the_results": {"notes": ["Through its 6 Cl, Li shares edges with 6 Mn. Through its 6 Cl, each Mn shares edges with 2 Li and 4 Mn.", "The strongest bonds, judged by their lengths, form layers, and the shortest contact between those is Cl–Cl at 3.58 Å.", "The magnetic order is undecided, since the lowest states are too close to rank with confidence.", "Occupations of the d shells' natural orbitals, out of 1 for each spin, with U = 1.7 eV on Mn: Mn1, majority 1.00 × 3, 0.99, 0.72 and minority 0.20, 0.13, 0.06, 0.04 × 2; Mn2, majority 1.00 × 3, 0.99, 0.96 and minority 0.12, 0.09, 0.03 × 2, 0.02.", "The electrons with a U may settle in several states, and this is the lowest that a search found in this cell.", "Its Fermi level lies about 0.4 eV below a gap of about 2.6 eV, with 1 hole between them for every 12 atoms.", "The crystal comes out as a metal with its U, which suits insulators: a U favours moments, and an order of charges or orbitals that would open a gap can be missed."]}, "run_times": {"relaxation_and_ground_state": ["The learned potential PET-OMat, first guess at the structure, which DFT may not use (12 atoms): 10 s on 4 vCPUs (AMD EPYC).", "r²SCAN+U+rVV10 single point, 4 runs (12 atoms, spin-polarised): from 8 s (24 k-points, light settings) to 18 s (36 k-points) on 4 vCPUs (Intel Xeon), summing to 55 s.", "r²SCAN+U+rVV10 search for the lowest filling of the orbitals, 2 runs (12 atoms, 2×2×2 k-mesh, spin-polarised, light settings): 23 to 40 s each on 4 vCPUs.", "r²SCAN+U+rVV10 relaxation (12 atoms, 135 k-points, spin-polarised, 11 steps): 7 s on one H100 GPU.", "r²SCAN+U+rVV10 relaxation, 3 runs (12 atoms, spin-polarised): from 20 s (7×7×7 k-mesh, 2 steps) to 41 s (144 k-points, 7 steps) on 16 vCPUs (AMD EPYC), summing to 96 s.", "r²SCAN+U+rVV10 single point, 21 runs (spin-polarised, light settings): from 9 s (12 atoms, 5×5×5 k-mesh) to 39 s (24 atoms, 60 k-points) on 16 vCPUs, summing to 5.5 min.", "r²SCAN+U+rVV10 relaxation, 2 runs (spin-polarised): 66 s (12 atoms, 384 k-points, 6 steps) and 84 s (24 atoms, 192 k-points, 5 steps) on 16 vCPUs (AMD EPYC).", "r²SCAN+U+rVV10 single point with band energies, 2 runs (12 atoms, 384 k-points, spin-polarised): 28 s (bands at 6 k-points) and 43 s (bands at 258 k-points) on 16 vCPUs (AMD EPYC).", "Together these used 3.0 vCPU-hours and 7 s of an H100."]}}